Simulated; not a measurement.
{"formula": "AlSiTe", "space_group": "R-3m", "property": "refractive index and optical absorption", "method": {"name": "r²SCAN+rVV10 by independent particles, moved to HSE06's gap, without excitons, local fields, phonons or spin–orbit coupling", "program": "dft", "known_error": "In our tests on 54 crystals with direct gaps over 1.2 eV, it missed the refractive index measured below the gap by 3% on average, while Abbe numbers were about a quarter too high, and absorption near the edge was often only half the measured."}, "notes": ["Local fields would lower the index and the absorption most for light polarised perpendicular to its layers. In our tests on four layered semiconductors, that index less the one within the layers was 0.2 to 0.6 too high, so a large birefringence may be half the real one, and a small one many times too small or of the wrong sign. If p, d or f levels of Te form a band edge, spin–orbit coupling mixes them, which can brighten a weak or forbidden transition, though not one that parity forbids.", "The onsets share the error of HSE06's gap. In our tests on 150 semiconductors to which it gave 1 to 4 eV, HSE06 missed the measured gap by 0.3 eV on average, and was up to about 1 eV too narrow in ionic ones.", "Coordinates of k are in the reciprocal axes of the conventional cell.", "The remaining notes are on the crystal's structure and ground state.", "Without spin–orbit coupling, a narrow gap in r²SCAN+rVV10 of a compound of Sb, Te, Hg or Tl can be too wide as well as too narrow."], "caution": "Some of these results are doubtful; see the notes after them.", "values": {"refractive_index_at_long_wavelengths": 2.9, "electronic_permittivity": 8.41, "refractive_index_at_589_nm": 3.22, "refractive_index_at_589_nm_by_polarisation": {"across c": 3.28, "along c": 3.09}, "birefringence_at_long_wavelengths": 0.158, "birefringence_at_589_nm": 0.196, "abbe_number": null, "onset_of_direct_absorption_at_1_per_μm_eV": 2.68, "onset_above_band_gap_eV": 1.19, "onset_of_direct_absorption_at_10_per_μm_eV": 3.04, "direct_absorption_at_589_nm_per_μm": 0, "efficiency_of_an_ideal_solar_cell_0.5_μm_thick_by_direct_absorption_percent": 4.7}, "structure": {"cell": {"a": 3.993, "c": 35.346}, "sites": [["Al", "6c", 0, 0, 0.2458], ["Si", "6c", 0, 0, 0.177], ["Te", "6c", 0, 0, 0.3842]], "relaxed_in": "r²SCAN+rVV10", "starting_structure": "a calculated one, made by putting other elements into a structure from the Materials Project or the Crystallography Open Database and relaxing it with the learned potential PET-OMat"}, "ground_state": {"method": "r²SCAN+rVV10", "program": "dft", "energy_above_hull_meV_per_atom": 0, "magnetic_order": "none"}, "notes_on_the_results": {"notes": ["Every transition is moved up by 0.36 eV, which makes the least direct gap 1.93 eV, as in HSE06. The band gap in HSE06 is 1.49 eV, and without phonons nothing is absorbed between the two.", "The transition across r²SCAN+rVV10's least direct gap, at the zone-boundary point k = (0, 0, 1.5), is weak: its Kane energy 2|p|²/m is 0.02 eV, as a mean over polarisations (0.00 across c and 0.06 along c). The first transition at that point whose mean Kane energy is 1 eV or more lies 0.95 eV higher.", "Direct absorption that is under 1 per μm, but can still matter in a thick piece, begins at the least direct gap of 1.93 eV.", "The polarisations' onsets lie close together: their spread, from where one reaches 1 per μm to where all do, is 0.01 eV.", "Up to 9 eV, the mean ε₂, smoothed, has a peak of 24 at 4.8 eV.", "The mean index rises by 0.3266 from 656 to 486 nm, for an Abbe number of 6.8, which doesn't count, since the crystal absorbs at or near those wavelengths.", "Sunlight (AM1.5G) offers 29.2 mA/cm² above the band gap of 1.49 eV, of which a film 500 nm thick on a mirror, with no reflection at its front, absorbs 4.5 by direct transitions. With only the radiative loss of a perfect absorber with that gap, a film's efficiency would be 4.7%. With so indirect a gap a real film also absorbs with a phonon's help, as silicon does, and could be far more efficient.", "Spin–orbit coupling, which is left out, narrows the least direct gap by 0.05 eV, and may move the onsets by as much."]}, "run_times": {"this_property": ["HSE06 single point with band energies (6 atoms, 98 k-points, bands at 3 k-points): 14 s on 16 vCPUs (AMD EPYC).", "r²SCAN+rVV10 single point with independent-particle optics, 2 runs (6 atoms, 98 k-points): 12 s (1 k-point for the optics, 12 empty bands) and 70 s (30 empty bands) on 4 vCPUs (AMD EPYC).", "Together these used 9.2 vCPU-minutes."]}}